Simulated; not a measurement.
{"material": "amorphous Hf₀.₆Si₀.₄O₂ on Si", "family": "amorphous insulators on silicon, germanium and other cubic channels", "design": {"channel": "Si", "host": "Hf", "guest": "Si", "share": 0.4, "nitrogen": 0}, "what": "one cell of amorphous Hf₀.₆Si₀.₄O₂", "formula": "Hf21O70Si14", "method": "Quenched from the melt with the learned potential PET-MAD, which also gave the vibrations, and relaxed with its cell in r²SCAN (our DFT code). The gap with vibrations is from one snapshot, so its difference from the gap at rest is noisy. A gap is at Γ. It passes over one filled level for every 20 anions, and up to as many empty ones that are spread over fewer than ten atoms. The optical permittivity is from r²SCAN in VASP.", "check_against_measurements": {"summary": "This method failed its check, against internal photoemission from one group on 12 channels and photoemission from seven groups on silicon. Between channels, a change in the insulator's conduction edge over the channel's valence edge was 0.68 eV off (root mean square), where 0.5 was allowed and predicting no change gives 0.70. A change of insulator was 0.69 eV off for electrons, against 0.64, and 0.87 for holes, against 0.92. Without silica, both were about twice as far off as predicting no change. Against internal photoemission, the conduction edges of insulators other than silica lay 0.5 eV too low on silicon, on average, and 0.5 eV too high on germanium. Barriers for holes were 0.7 eV too high on average, and Al₂O₃'s and HfO₂'s on silicon 0.9 to 2.3 eV too high. Nine of the alloy channels weren't compared, SiGe among them. The channel's gap, which the barrier for electrons subtracts, is unchecked, as are the density, the permittivity and the bonds.", "properties": {}}, "caveats": ["By our own rule, a cell is partly crystallised if its cations' strongest Bragg peak is over half a perfect crystal's. Glassy ones have 0.15 to 0.4 of it, and some lie between.", "The hybrid's gaps of these glasses can miss those of real films by about 2 eV either way. Silica's is 9.9 eV against a measured 8.9 (Afanas'ev and Stesmans, 2000)."], "quench_ps": 13.8, "partly_crystallised": false, "density_g_cm3": 5.959, "optical_permittivity_zz": 3.141, "gap_ev": {"r2scan": 4.895, "hse06": 6.016, "dielectric_dependent_pbe0": 7.452, "dielectric_dependent_pbe0_with_vibrations": 7.07}, "cations": {"Hf": {"anions_around": 6.095, "median_bond_angstrom": 2.088}, "Si": {"anions_around": 4.071, "median_bond_angstrom": 1.629}}, "largest_force_left_ev_angstrom": 0.031, "structure_from_learned_potential": {"lattice_angstrom": [[11.391, 0.0, 0.0], [0.0, 11.391, 0.0], [0.0, 0.0, 11.391]], "sites_fractional": [["O", 0.4355, 0.3436, 0.5731], ["Hf", 0.9158, 0.1702, 0.8683], ["Si", 0.421, 0.3893, 0.2479], ["O", 0.6315, 0.1316, 0.9568], ["Hf", 0.8681, 0.3628, 0.6531], ["Hf", 0.5987, 0.0656, 0.5263], ["O", 0.0214, 0.6276, 0.9032], ["O", 0.691, 0.5878, 0.2174], ["O", 0.627, 0.9015, 0.8751], ["O", 0.0447, 0.0439, 0.1732], ["O", 0.6618, 0.2274, 0.1677], ["O", 0.7248, 0.5476, 0.8634], ["O", 0.1586, 0.2401, 0.2569], ["Si", 0.6975, 0.0046, 0.9389], ["O", 0.5416, 0.8965, 0.5151], ["Si", 0.1542, 0.3754, 0.1901], ["Hf", 0.802, 0.7182, 0.3007], ["Si", 0.1435, 0.1167, 0.4921], ["Hf", 0.5172, 0.6427, 0.1667], ["Hf", 0.5583, 0.7196, 0.5001], ["O", 0.5289, 0.8363, 0.135], ["O", 0.4914, 0.6978, 0.8075], ["O", 0.8304, 0.7442, 0.9269], ["O", 0.88, 0.6921, 0.1548], ["O", 0.8199, 0.0295, 0.8704], ["Hf", 0.6534, 0.7308, 0.8475], ["Si", 0.4872, 0.4505, 0.6501], ["O", 0.2942, 0.2847, 0.7591], ["O", 0.3484, 0.8811, 0.3365], ["Si", 0.5594, 0.1732, 0.2502], ["O", 0.8992, 0.7937, 0.4361], ["O", 0.0349, 0.8578, 0.8426], ["O", 0.012, 0.7193, 0.6258], ["O", 0.5518, 0.5437, 0.5648], ["O", 0.0547, 0.4202, 0.2919], ["Si", 0.1588, 0.1011, 0.2375], ["O", 0.892, 0.4645, 0.046], ["Hf", 0.174, 0.6978, 0.1181], ["Si", 0.9345, 0.4489, 0.3669], ["O", 0.1831, 0.6946, 0.7439], ["O", 0.6151, 0.6652, 0.0173], ["O", 0.7225, 0.9625, 0.0753], ["O", 0.7236, 0.634, 0.4527], ["Si", 0.2561, 0.418, 0.7474], ["Hf", 0.1173, 0.8718, 0.6811], ["O", 0.3896, 0.7288, 0.5481], ["O", 0.3653, 0.5101, 0.7075], ["O", 0.3053, 0.8815, 0.7002], ["O", 0.561, 0.4142, 0.7643], ["Hf", 0.0583, 0.5687, 0.7315], ["O", 0.7054, 0.8648, 0.2818], ["O", 0.1718, 0.5777, 0.455], ["O", 0.1481, 0.5216, 0.1158], ["O", 0.4396, 0.2482, 0.2232], ["O", 0.1711, 0.837, 0.5102], ["Hf", 0.0439, 0.4455, 0.9712], ["O", 0.1608, 0.4429, 0.6392], ["Hf", 0.365, 0.896, 0.1717], ["Si", 0.9099, 0.0754, 0.5871], ["O", 0.7023, 0.7445, 0.6664], ["O", 0.0311, 0.8077, 0.0499], ["O", 0.5114, 0.4164, 0.3536], ["Hf", 0.7801, 0.5938, 0.0537], ["O", 0.2137, 0.2426, 0.5082], ["O", 0.1228, 0.7543, 0.2659], ["O", 0.1181, 0.3191, 0.063], ["O", 0.73, 0.3747, 0.5505], ["O", 0.0016, 0.1269, 0.4875], ["O", 0.1801, 0.0513, 0.3706], ["O", 0.6035, 0.1679, 0.3835], ["Hf", 0.3395, 0.9135, 0.5057], ["Si", 0.6328, 0.9256, 0.1775], ["Hf", 0.1637, 0.4081, 0.4527], ["O", 0.8359, 0.2273, 0.0103], ["O", 0.5374, 0.0338, 0.2093], ["O", 0.9851, 0.3877, 0.4902], ["O", 0.0625, 0.0957, 0.9153], ["O", 0.768, 0.3227, 0.7921], ["O", 0.936, 0.5904, 0.3848], ["O", 0.4511, 0.4809, 0.145], ["O", 0.918, 0.187, 0.6832], ["O", 0.2453, 0.8555, 0.0382], ["O", 0.3451, 0.7076, 0.1596], ["Hf", 0.1093, 0.9735, 0.0293], ["Hf", 0.6642, 0.4611, 0.417], ["Hf", 0.0757, 0.7189, 0.4253], ["Si", 0.675, 0.415, 0.8493], ["O", 0.5243, 0.6831, 0.3403], ["O", 0.2009, 0.0429, 0.6008], ["O", 0.8912, 0.5419, 0.6554], ["O", 0.1912, 0.4844, 0.8536], ["O", 0.2585, 0.0469, 0.1467], ["O", 0.4059, 0.0764, 0.4927], ["Hf", 0.3721, 0.1909, 0.6258], ["Hf", 0.3514, 0.7135, 0.7157], ["O", 0.775, 0.0602, 0.5494], ["O", 0.2771, 0.4111, 0.2791], ["Hf", 0.8412, 0.6965, 0.5783], ["O", 0.5312, 0.1377, 0.6671], ["Si", 0.6957, 0.2384, 0.0302], ["Si", 0.9711, 0.7631, 0.927], ["O", 0.8083, 0.4069, 0.3279], ["O", 0.9876, 0.3942, 0.8067], ["O", 0.6467, 0.3644, 0.9808], ["O", 0.9698, 0.9606, 0.6405]]}, "structure_after_r2scan": {"lattice_angstrom": [[11.451, -0.069, -0.122], [-0.069, 11.198, 0.238], [-0.122, 0.238, 11.441]], "sites_fractional": [["O", 0.4255, 0.3412, 0.576], ["Hf", 0.9215, 0.1825, 0.8672], ["Si", 0.4198, 0.3877, 0.2465], ["O", 0.6324, 0.136, 0.9534], ["Hf", 0.8602, 0.3635, 0.6438], ["Hf", 0.5928, 0.0692, 0.5297], ["O", 0.02, 0.6215, 0.8981], ["O", 0.6934, 0.5837, 0.2246], ["O", 0.6283, 0.9053, 0.8708], ["O", 0.0429, 0.0351, 0.1937], ["O", 0.6647, 0.2272, 0.165], ["O", 0.7227, 0.5535, 0.8584], ["O", 0.1534, 0.2361, 0.2727], ["Si", 0.7, 0.0101, 0.9324], ["O", 0.5415, 0.8991, 0.5109], ["Si", 0.1551, 0.3732, 0.1987], ["Hf", 0.8058, 0.7243, 0.3002], ["Si", 0.1357, 0.1165, 0.5031], ["Hf", 0.5204, 0.6445, 0.1668], ["Hf", 0.5634, 0.7195, 0.5025], ["O", 0.5332, 0.8361, 0.131], ["O", 0.4929, 0.6977, 0.8038], ["O", 0.8319, 0.742, 0.925], ["O", 0.8715, 0.7047, 0.1509], ["O", 0.8185, 0.0393, 0.8637], ["Hf", 0.6541, 0.7335, 0.8433], ["Si", 0.4815, 0.4483, 0.6491], ["O", 0.2945, 0.2778, 0.7678], ["O", 0.3573, 0.8808, 0.3302], ["Si", 0.5589, 0.1735, 0.2431], ["O", 0.9072, 0.7971, 0.4298], ["O", 0.0279, 0.8491, 0.8248], ["O", 0.0225, 0.7119, 0.6143], ["O", 0.5495, 0.5425, 0.5639], ["O", 0.056, 0.4189, 0.2959], ["Si", 0.1573, 0.0958, 0.2552], ["O", 0.8968, 0.469, 0.0527], ["Hf", 0.1811, 0.6987, 0.1181], ["Si", 0.934, 0.4493, 0.3623], ["O", 0.1864, 0.6955, 0.746], ["O", 0.6168, 0.6639, 0.0175], ["O", 0.7256, 0.9639, 0.0706], ["O", 0.7332, 0.6419, 0.4595], ["Si", 0.2538, 0.4122, 0.753], ["Hf", 0.1181, 0.8714, 0.6751], ["O", 0.3939, 0.7261, 0.5445], ["O", 0.3611, 0.5073, 0.7062], ["O", 0.3121, 0.8825, 0.6875], ["O", 0.556, 0.4124, 0.7653], ["Hf", 0.0612, 0.5687, 0.7314], ["O", 0.7047, 0.8699, 0.2825], ["O", 0.1777, 0.5788, 0.4559], ["O", 0.1504, 0.5213, 0.1195], ["O", 0.4394, 0.2481, 0.2144], ["O", 0.1737, 0.839, 0.5057], ["Hf", 0.0432, 0.4398, 0.9764], ["O", 0.1544, 0.4377, 0.6456], ["Hf", 0.372, 0.9033, 0.1671], ["Si", 0.9029, 0.0715, 0.5853], ["O", 0.702, 0.7502, 0.6629], ["O", 0.0374, 0.8034, 0.04], ["O", 0.5128, 0.4096, 0.3516], ["Hf", 0.7799, 0.5936, 0.0565], ["O", 0.2107, 0.2413, 0.517], ["O", 0.1293, 0.7572, 0.2608], ["O", 0.1211, 0.3147, 0.0742], ["O", 0.728, 0.3806, 0.54], ["O", 0.9953, 0.1271, 0.4861], ["O", 0.1834, 0.0457, 0.3906], ["O", 0.5955, 0.162, 0.3781], ["Hf", 0.3421, 0.9095, 0.4965], ["Si", 0.6357, 0.9284, 0.1718], ["Hf", 0.1606, 0.4077, 0.4599], ["O", 0.8391, 0.2273, 0.0095], ["O", 0.5368, 0.0346, 0.1974], ["O", 0.9822, 0.3923, 0.4916], ["O", 0.0597, 0.0948, 0.9266], ["O", 0.7648, 0.3294, 0.7859], ["O", 0.9402, 0.5934, 0.3703], ["O", 0.4485, 0.4841, 0.143], ["O", 0.9144, 0.1831, 0.6793], ["O", 0.2476, 0.8672, 0.0394], ["O", 0.3507, 0.7117, 0.1597], ["Hf", 0.1069, 0.9782, 0.0478], ["Hf", 0.6633, 0.4752, 0.4016], ["Hf", 0.0794, 0.7197, 0.4203], ["Si", 0.6743, 0.4187, 0.8447], ["O", 0.5351, 0.6689, 0.3443], ["O", 0.1783, 0.047, 0.6231], ["O", 0.8913, 0.5438, 0.6598], ["O", 0.1898, 0.4781, 0.8561], ["O", 0.2534, 0.0497, 0.1617], ["O", 0.3978, 0.0784, 0.5019], ["Hf", 0.3689, 0.1838, 0.6381], ["Hf", 0.3531, 0.7115, 0.7108], ["O", 0.7673, 0.0628, 0.5477], ["O", 0.2796, 0.4072, 0.2814], ["Hf", 0.8468, 0.7122, 0.5817], ["O", 0.53, 0.136, 0.6724], ["Si", 0.7004, 0.2389, 0.0285], ["Si", 0.972, 0.7591, 0.9202], ["O", 0.8075, 0.4063, 0.3258], ["O", 0.9874, 0.3672, 0.824], ["O", 0.6536, 0.3694, 0.9793], ["O", 0.9544, 0.9425, 0.6259]]}, "run_times": ["r²SCAN and HSE06 on the channel's crystal in our DFT code (8 atoms): 26 s on 16 vCPUs (Intel Xeon).", "melt, quench and vibrations of the glass with PET-MAD, 6 runs (105 atoms): 1,187 to 1,259 s each on 4 vCPUs (Intel Xeon).", "r²SCAN relaxation of the glass in our DFT code, 6 runs (105 atoms): 178 to 429 s each on 16 vCPUs (AMD EPYC, Intel Xeon).", "levels of the glass in our DFT code, once with HSE06 and twice with dielectric-dependent PBE0, 6 runs (105 atoms): 356 to 573 s each on 16 vCPUs (AMD EPYC, Intel Xeon).", "melt and quench of the insulator on the channel with PET-MAD, 10 runs (224 atoms): 800 to 2,045 s each on 16 vCPUs (AMD EPYC, Intel Xeon).", "r²SCAN relaxation of the stack in our DFT code, 10 runs (224 atoms): 134 to 281 s each on 16 vCPUs (AMD EPYC, Intel Xeon)."]}